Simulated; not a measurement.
{"formula": "NaAu3ZrSe4", "space_group": "P-43m", "property": "spin–orbit splittings at the band edges", "method": {"name": "r²SCAN with spin–orbit coupling", "program": "dft", "known_error": "In our tests on 11 semiconductors with no atom heavier than tellurium, r²SCAN's split-off energies were typically 5% under the measured ones (in Carrier and Wei, arXiv:cond-mat/0403409), while its gaps are usually too narrow, and its spin splittings have had only one test against measurement (Sakano et al., arXiv:1205.3005)."}, "notes": ["The bands, and so the gap, were made self-consistent with spin–orbit coupling, with no atom moved."], "caution": "The crystal's structure or ground state is in some doubt; see the notes after the results.", "structure": {"cell": {"a": 6.188}, "sites": [["Na", "1a", 0, 0, 0], ["Au", "3c", 0, 0.5, 0.5], ["Zr", "1b", 0.5, 0.5, 0.5], ["Se", "4e", 0.2608, 0.2608, 0.2608]], "relaxed_in": "r²SCAN+rVV10", "starting_structure": "a calculated one from the Open Quantum Materials Database"}, "values": {"r²SCAN_gap_without_the_coupling_eV": 0.38, "r²SCAN_gap_with_the_coupling_eV": 0.3, "valence_top_at": "R", "conduction_bottom_at": "Γ", "valence_split_off_energy_eV": 0.086, "valence_spin_splitting_meV": 0, "valence_spin_splitting_coefficient_α_eV_Å": "under 0.05", "conduction_spin_splitting_meV": 0, "conduction_spin_splitting_coefficient_α_eV_Å": "under 0.05"}, "ground_state": {"method": "r²SCAN+rVV10", "program": "dft", "energy_above_hull_meV_per_atom": 173, "magnetic_order": "none"}, "notes_on_the_results": {"notes": ["Without the coupling, the valence edge at R is a threefold level. With it, the edge there is twofold, counting spins, and a fourfold level lies 86 meV lower, which is the split-off energy. The coupling has the reverse of its sign in p orbitals, so papers often give this energy a minus sign.", "Without the coupling, the conduction edge isn't a threefold level that lies clear of the other bands, so it gets no split-off energy.", "Spins at the valence edge: the band's two branches lie within 1 meV of each other. Near R they have no splitting that is linear in k, or one with a coefficient under 0.05 eV Å.", "Spins at the conduction edge: the band's two branches lie within 1 meV of each other. Near Γ they have no splitting that is linear in k, or one with a coefficient under 0.05 eV Å.", "The remaining notes are on the crystal's structure and ground state.", "In r²SCAN+rVV10, a gap as narrow as this crystal's is often half the real one, or less."]}, "run_times": {"this_property": ["r²SCAN single point, 2 runs (9 atoms): 9 s (54 k-points) and 12 s (256 k-points) on 4 vCPUs (Intel Xeon).", "r²SCAN single point with band energies, 2 runs (9 atoms, 5×5×5 k-mesh): 13 s (bands at 11 k-points) and 21 s (bands at 36 k-points) on 4 vCPUs (Intel Xeon).", "r²SCAN+SOC single point with band energies (9 atoms, 54 k-points, with a search for the band edges over many further k-points): 69 s on 16 vCPUs (Intel Xeon).", "Together these used 22 vCPU-minutes."]}}